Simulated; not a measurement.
{"molecule": "TeO3", "what": "The cross section and rate for the ionisation of tellurium trioxide by electrons, with its polarisability, in the gas", "formula": "O3Te", "about": "Each species is calculated as one molecule in vacuum, in its lowest form found. Molecules are chosen to fill series, and some have never been made.", "series": ["The ions of MO3, in the gas", "The ions of TeOₙ, in the gas"], "method": {"structure": "The lowest form found of the neutral, a singlet, from starts that the learned potential OrbMol-v2 proposed. It was relaxed in ωB97X-D3(BJ), in PySCF.", "cross_section": "The binary-encounter-Bethe (BEB) model of Kim and Rudd (Phys. Rev. A 50, 3954), a formula with no fitted constant, on the binding and kinetic energies of Hartree–Fock orbitals from PySCF 2.15.1. Those are in def2-TZVP. The level with the largest share (49%) of the orbital that ωB97X-D3(BJ)'s ion lacks is moved to ωB97M-V's vertical ionisation energy, as is any that lies above that, and the others keep Hartree–Fock's energies, which are often too deep. The rates depend strongly on those levels, so they're rougher than the peak. It's the total over all the ions that a collision gives, but leaves out excitation followed by autoionisation. Orbitals of like energies are listed together. Atoms beyond Ne have that basis uncontracted, and SBKJC core potentials, after Huo and Kim (Chem. Phys. Lett. 319, 576). Ionisation from those cores is left out.", "on_G₀W₀'s_levels": "The same sum, on ωB97X-D3(BJ)'s orbitals in that basis, with their binding energies from PySCF's G₀W₀ (density-fitted, by analytic continuation), and with no level moved. Each estimates a band of the photoelectron spectrum, without spin–orbit coupling, though beyond about 20 eV a real band often breaks up into satellites. Levels that DFT puts deeper than 40 eV only keep DFT's energies, and are marked so. A level's make-up is Löwdin's, in the free atoms' orbitals.", "dipole_and_polarisability": "ωB97M-V without its VV10 term, in PySCF, with all electrons in x2c-TZVPPall and diffuse functions. The polarisability is the electronic part alone, from the dipole in small static fields."}, "checks_against_measurements": ["On 13 measured peak cross sections of main-group molecules (etchants, CO2 and halides of Si, Ga, Ge and Sn), BEB on Hartree–Fock's levels is off by a mean of 1.54 Å² (20.6%), and it misses the limits that were set beforehand (20% in values, 50% in their differences, and 85% of those with the right sign). Its mean signed error is -9.8%, and its largest is 3.71 Å². Its differences between related molecules are 38% off, and 10 of the 11 that are clearly not zero have the right sign. On those 13, BEB on G₀W₀'s levels is off by 22.7%, and misses the limits too. On 7 more (alcohols, oxides of nitrogen and C2H2), which are too few to judge, the two are off by 12.5% and 20.6%, or 16.1% and 19.5% with a rough value for SiMe4.", "The rates, and the cross sections away from the peak, aren't checked.", "On 240 measured photoelectron bands up to 20 eV, of 50 small closed-shell molecules with no metal (matched in order), G₀W₀ is off by a mean of 0.24 eV (1.6%) and at most 1.0 eV, which passes the limit of 3% that was set beforehand. On 58 measured first bands of closed shells, many with heavy atoms, G₀W₀ is off by a mean of 0.15 eV (1.3%) and at most 0.5 eV, which passes the limit of 3% that was set beforehand. Radicals' aren't checked.", "On 16 measured polarisabilities (of hydrides, halides, three metallocenes and OsO4), ωB97M-V is off by a mean of 0.31 Å³ (3.6%), which passes the limit of 6% that was set beforehand, as do its trends. It had no case like this one, so this counts as unchecked."], "vertical_ionisation_energy_eV": {"ωB97M-V": 12.37, "PBE0-D3(BJ)": 12.25, "r²SCAN-D4": 12.01, "B2GP-PLYP-D3(BJ)": 12.48, "CCSD(T)": 12.44}, "Hartree–Fock_orbitals_[binding_eV,kinetic_eV,electrons]": [[14.3, 58.7, 8], [14.6, 63.2, 2, "moved to the ionisation energy"], [16.7, 40.7, 2], [16.9, 50.6, 4], [22.0, 47.6, 2], [35.8, 75.0, 4], [37.7, 60.8, 2], [561.2, 794.8, 6]], "BEB_cross_section_Å²": {"15 eV": 0.243, "20 eV": 1.56, "30 eV": 3.89, "50 eV": 6.18, "70 eV": 6.99, "100 eV": 7.19, "200 eV": 6.17, "500 eV": 3.84, "1000 eV": 2.39}, "its_peak": {"eV": 94, "Å²": 7.19}, "BEB_rate_coefficient_for_Maxwellian_electrons_m³_per_s": {"kT = 2 eV": {"value": 4.1e-17, "with_the_methods'_highest_and_lowest_ionisation_energies": [4e-17, 4.5e-17]}, "kT = 3 eV": {"value": 5.6e-16, "with_the_methods'_highest_and_lowest_ionisation_energies": [5.5e-16, 5.9e-16]}, "kT = 5 eV": {"value": 5.4e-15, "with_the_methods'_highest_and_lowest_ionisation_energies": [5.3e-15, 5.5e-15]}, "kT = 10 eV": {"value": 3.7e-14, "with_the_methods'_highest_and_lowest_ionisation_energies": [3.7e-14, 3.8e-14]}}, "on_G₀W₀'s_levels": {"G₀W₀_levels_[binding_eV,kinetic_eV,electrons,make-up]": [[12.6, 61.2, 6, "98% O 2p"], [12.9, 61.7, 4, "98% O 2p"], [15.2, 37.4, 2, "58% O 2p, 41% Te 5p"], [15.3, 52.9, 4, "74% O 2p"], [19.7, 52.9, 2, "35% O 2p, 33% O 2s"], [30.0, 75.8, 4, "80% O 2s"], [32.0, 56.6, 2, "63% O 2s, 29% Te 5s"], [524.5, 794.0, 6, "100% O 1s", "DFT's"]], "BEB_cross_section_Å²": {"15 eV": 0.564, "20 eV": 2.31, "30 eV": 4.92, "50 eV": 7.44, "70 eV": 8.24, "100 eV": 8.36, "200 eV": 7.06, "500 eV": 4.35, "1000 eV": 2.69}, "its_peak": {"eV": 88, "Å²": 8.4}, "BEB_rate_coefficient_for_Maxwellian_electrons_m³_per_s": {"kT = 2 eV": 7.7e-17, "kT = 3 eV": 9.1e-16, "kT = 5 eV": 7.7e-15, "kT = 10 eV": 4.8e-14}, "agreement": "Its first level, at 12.52 eV, is 1% above ωB97M-V's vertical ionisation energy. Its peak is 17% above that on Hartree–Fock's levels, and its rate at kT = 3 eV is 63% above theirs."}, "in_ωB97M-V": {"dipole_moment_D": 0.01, "mean_polarisability_Å³": 6.81}, "atoms_in_ωB97X-D3(BJ)_Å": "Te 0.000 0.000 0.000; O 0.353 1.056 -1.371; O 1.244 -0.320 1.212; O -1.598 -0.735 0.162", "run_times": ["ωB97X-D3(BJ) relaxations of a neutral species, with its vibrations, and its single points in four functionals and with spin–orbit coupling, and its ions at that structure, its Hartree–Fock orbitals and its dipole in small fields, in PySCF (4 atoms): 270 s on 4 vCPUs (AMD EPYC).", "ωB97X-D3(BJ) single points of a neutral and its cation, with the neutral's Hartree–Fock orbitals and G0W0 levels, in PySCF (4 atoms): 33 s on 4 vCPUs (Intel Xeon)."]}